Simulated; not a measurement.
{"formula": "Mg3Mn3O4(BO3)2", "space_group": "P1", "property": "relaxed structure and formation energy", "method": {"name": "r²SCAN+U (U = 1.7 eV on Mn)", "program": "dft", "known_error": "On oxides and halides with a U in our tests, it missed measured formation enthalpies by 0.03 eV per atom and volumes by 1% on average. Its competing phases and elements may have used one too. Put on one zero, their energies agreed within 0.13 meV per atom in nine of ten, but about one magnetic run in fifty ended in another state."}, "notes": ["A learned potential took the relaxation's first steps, and DFT finished it. No distortion of lower symmetry was looked for, except any that an order of spins or orbitals brings, so the crystal may be unstable against one.", "The hull is built from a list of measured and predicted phases of these elements, in the same method. Most of those were relaxed by a learned potential and then loosely by DFT, which in a few left the potential's cell as it was.", "The energies of the metals with a U, and of O₂, F₂ and Cl₂, each have a shift that is fitted to measured formation enthalpies.", "A label such as Mg1 counts that element's sites, in the structure's order.", "The crystal's structure is within 0.1 Å of space group P-1.", "The formation energy is relative to hcp Mg, Mn's fitted energy, α-rhombohedral B and O₂'s fitted energy.", "In our tests on oxides, the gap in r²SCAN with a U missed measured ones by 0.5 eV on average, and was about as often too wide as too narrow.", "r²SCAN+U can choose the wrong magnetic order, or give one to a crystal that really has none.", "With a U, an order of the d orbitals can distort a crystal far more than it really does."], "caution": "Some of these results are doubtful; see the notes after them.", "structure": {"cell": {"a": 5.485, "b": 6.008, "c": 10.708, "alpha": 90.37, "beta": 95.8, "gamma": 92.16}, "sites": [["Mg", "1a", 0, 0, 0], ["Mg", "1a", 0.0001, 0.5, 0.0006], ["Mg", "1a", 0.2015, 0.7557, 0.7771], ["Mg", "1a", 0.4967, 0.7464, 0.5022], ["Mg", "1a", 0.503, 0.2467, 0.4983], ["Mg", "1a", 0.7978, 0.246, 0.2232], ["Mn", "1a", 0.0002, 0.4961, 0.5012], ["Mn", "1a", 0.2018, 0.2554, 0.7711], ["Mn", "1a", 0.4995, 0.4992, 0.9997], ["Mn", "1a", 0.5002, 0.9996, 0.0002], ["Mn", "1a", 0.8, 0.7475, 0.2299], ["Mn", "1a", 0.9996, 0.9963, 0.4992], ["B", "1a", 0.3004, 0.999, 0.2591], ["B", "1a", 0.3009, 0.4901, 0.259], ["B", "1a", 0.6991, 0.9991, 0.7411], ["B", "1a", 0.7, 0.508, 0.7416], ["O", "1a", 0.0687, 0.0084, 0.1961], ["O", "1a", 0.0687, 0.4927, 0.1961], ["O", "1a", 0.1746, 0.7491, 0.5895], ["O", "1a", 0.1764, 0.2488, 0.5821], ["O", "1a", 0.2509, 0.2699, 0.975], ["O", "1a", 0.2508, 0.7706, 0.9741], ["O", "1a", 0.3335, 0.991, 0.3874], ["O", "1a", 0.3351, 0.4939, 0.3874], ["O", "1a", 0.4922, 0.0025, 0.8077], ["O", "1a", 0.4934, 0.5182, 0.8078], ["O", "1a", 0.507, 0.9991, 0.1927], ["O", "1a", 0.5076, 0.4838, 0.1924], ["O", "1a", 0.6655, 0.0021, 0.6127], ["O", "1a", 0.6655, 0.4992, 0.6133], ["O", "1a", 0.7483, 0.7289, 0.0265], ["O", "1a", 0.7491, 0.2291, 0.0261], ["O", "1a", 0.8232, 0.7425, 0.4183], ["O", "1a", 0.8252, 0.2443, 0.4109], ["O", "1a", 0.9307, 0.9912, 0.8041], ["O", "1a", 0.9321, 0.5069, 0.8047]], "relaxed_in": "r²SCAN+U (U = 1.7 eV on Mn)", "before_relaxation": {"source": "a calculated one from the Materials Project", "space_group": "P2_1/m", "cell": {"a": 5.508, "b": 6.089, "c": 10.947, "beta": 96.18}, "sites": [["Mg", "2a", 0, 0, 0], ["Mg", "2e", 0.2052, 0.25, 0.7741], ["Mg", "2e", 0.4964, 0.25, 0.5006], ["Mn", "2b", 0.5, 0, 0], ["Mn", "2c", 0, 0, 0.5], ["Mn", "2e", 0.7971, 0.25, 0.2284], ["B", "4f", 0.3019, 0.504, 0.2639], ["O", "2e", 0.1736, 0.25, 0.588], ["O", "2e", 0.2506, 0.25, 0.9716], ["O", "2e", 0.7498, 0.25, 0.0328], ["O", "2e", 0.821, 0.25, 0.4121], ["O", "4f", 0.0698, 0.5063, 0.1976], ["O", "4f", 0.327, 0.5002, 0.391], ["O", "4f", 0.4884, 0.0066, 0.7974]]}}, "values": {"formation_energy_eV_per_atom": -2.603, "energy_above_hull_meV_per_atom": 10, "band_gap_eV": 0.84, "gap_is_direct": true, "least_direct_gap_eV": 0.84, "density_g_per_cm3": 3.97, "volume_Å3_per_atom": 9.75, "magnetic_order": "ferrimagnetic", "kind_of_order_is_decided_in_this_method": true, "net_moment_μB_per_formula_unit": 0.0, "dimensions_of_bonding": 3, "is_polar": false, "nearest_neighbours_Å": {"B–O": 1.37, "Mn–O": 1.9, "Mg–O": 2.0}, "neighbours": {"Mg1, Mg2, Mg4 and Mg5": "6 O at 2.02 to 2.13 Å [MgO₆ octahedron, angles 82 to 97°]", "Mg3 and Mg6": "6 O at 2.00 to 2.19 Å [MgO₆ octahedron, angles 79 to 100°]", "Mn1 and Mn6": "6 O (4 at 1.93 to 2.00 and 2 at 2.29 to 2.30 Å) [MnO₆ octahedron, uneven bonds, angles 80 to 101°]", "Mn2 and Mn5": "6 O at 2.01 to 2.26 Å [MnO₆ octahedron, uneven bonds, angles 77 to 102°]", "Mn3 and Mn4": "6 O at 1.90 to 2.17 Å [MnO₆ octahedron, uneven bonds, angles 83 to 97°]", "B1, B2, B3 and B4": "3 O at 1.37 to 1.40 Å", "O1, O2, O7, O8, O13, O14, O19 and O20": "1 B at 1.37 to 1.38 Å, 2 Mg at 2.06 to 2.14 Å and 1 Mn at 2.17 to 2.30 Å", "O3 and O18": "2 Mn at 1.95 to 2.00 Å and 2 Mg at 2.00 to 2.08 Å", "O4 and O17": "3 Mn at 1.93 to 2.01 Å and 1 Mg at 2.08 Å", "O5 and O15": "3 Mn (1 at 1.90 and 2 at 2.16 to 2.17 Å) and 2 Mg at 2.02 to 2.13 Å", "O6 and O16": "2 Mn (1 at 1.90 and 1 at 2.16 to 2.17 Å) and 3 Mg at 2.02 to 2.13 Å", "O9, O10, O11 and O12": "1 B at 1.40 Å, 2 Mn at 2.06 to 2.26 Å and 1 Mg at 2.14 to 2.19 Å"}, "shortest_distances_of_other_pairs_Å": {"Mg–Mn": 2.74, "Mn–Mn": 3.0, "Mg–Mg": 3.0}, "lowest_mixture_of_other_formulas": [{"formula": "Mg2MnO2(BO3)", "space_group": "Pbam", "share_of_atoms": 0.75, "formation_energy_eV_per_atom": -2.737, "structure_is_by_analogy": true}, {"formula": "Mn3(BO3)2", "space_group": "Pnnm", "share_of_atoms": 0.153, "formation_energy_eV_per_atom": -2.359}, {"formula": "Mn3O4", "space_group": "I4_1/amd", "share_of_atoms": 0.097, "formation_energy_eV_per_atom": -2.061}], "energy_above_that_mixture_meV_per_atom": 10}, "measured": ["Measured on Mg3Mn3B2O10 (pinakiolite, C2/m): density 3.88 g/cm³.", "Measured on Mg3Mn3B2O10 (pinakiolite, C2/m): density 3.88 g/cm³ (single crystal, natural mineral, minor Fe, Ca, Pb).", "Measured on Mg3Mn3B2O10 (orthopinakiolite): density 4.03 g/cm³ (natural mineral).", "Measured on Mg3Mn3B2O10 (P21/m): volume 9.76 Å³/atom (diffraction)."], "notes_on_the_results": {"notes": ["The crystal's relaxation began in space group P2_1/m with 36 atoms in the primitive cell, and didn't keep that symmetry.", "Through their 6 O, Mg1 and Mg2 each share edges with 4 Mg and 4 Mn, and corners with 4 Mn and 2 B. Through their 6 O, Mg3 and Mg6 each share edges with 2 Mg and 4 Mn, and corners with 1 Mg (Mg–O–Mg 118°), 2 Mn and 4 B. Through their 6 O, Mg4 and Mg5 each share edges with 2 Mg and 4 Mn, and corners with 1 Mg (Mg–O–Mg 118°), 1 Mn and 4 B. Through their 6 O, Mn1 and Mn6 each share edges with 4 Mg and 2 Mn, and corners with 2 Mg, 2 Mn (Mn–O–Mn 114 to 117°) and 2 B. Through their 6 O, Mn2 and Mn5 each share edges with 4 Mg and 2 Mn, and corners with 1 Mg, 2 Mn (Mn–O–Mn 114 to 117°) and 4 B. Through their 6 O, Mn3 and Mn4 each share edges with 4 Mg and 4 Mn, and corners with 4 Mg and 2 B. Through its 3 O, each B shares corners with 5 Mg and 4 Mn.", "Another structure of this formula, one from the Materials Project in space group P2_1/m, lies 5 meV per atom above the crystal, which counts as a tie, and has nearly the same volume.", "Its opposed Mn moments are equal, as in an antiferromagnet, and it counts as ferrimagnetic only because no symmetry relates their sites.", "Occupations of the d shells' natural orbitals, out of 1 for each spin, with U = 1.7 eV on Mn: Mn3, majority 1.00 × 3, 0.99, 0.47 and minority 0.24, 0.15, 0.09 × 2, 0.04; Mn4, majority 1.00 × 3, 0.99, 0.46 and minority 0.24, 0.15, 0.09, 0.08, 0.05; Mn1, majority 1.00 × 3, 0.98, 0.47 and minority 0.25, 0.14, 0.08, 0.07, 0.05; Mn6, majority 1.00 × 3, 0.98, 0.48 and minority 0.25, 0.14, 0.08, 0.07, 0.05. Other sites are left out.", "The electrons with a U may settle in several states, and this is the lowest that a search found in this cell. The orbitals with a U have less symmetry than the starting structure, and the atoms were free to follow.", "The band gap is direct, at the zone-boundary point k = (0.5, −0.5, 0). Both edges of the gap belong to the spin of the positive moments. The valence bands are as high at the zone-boundary point k = (−0.5, 0.5, 0.5), to within 0.01 eV. Here k is in the reciprocal axes of the conventional cell."]}, "run_times": {"relaxation_and_ground_state": ["The learned potential PET-OMat, first guess at the structure, which DFT may not use (36 atoms): 17 s on 4 vCPUs (AMD EPYC).", "r²SCAN+U single point, 94 runs (spin-polarised): from 12 s (36 atoms, 30 k-points) to 93 s (36 atoms, 108 k-points) on 16 vCPUs, summing to 54 min.", "r²SCAN+U search for the lowest filling of the orbitals, 3 runs (36 atoms, 8 k-points, spin-polarised, light settings): 50 s to 2.8 min each on 4 vCPUs (AMD EPYC), summing to 6.2 min.", "r²SCAN+U relaxation, 10 runs (spin-polarised): from 60 s (36 atoms, 60 k-points, 7 steps) to 3.6 min (36 atoms, 120 k-points, 12 steps) on 16 vCPUs (AMD EPYC), summing to 20 min.", "r²SCAN+U single point with band energies, 2 runs (36 atoms, 108 k-points, spin-polarised): 97 s (bands at 53 k-points) and 3.9 min (bands at 194 k-points) on 16 vCPUs (AMD EPYC).", "Together these used 22 vCPU-hours."]}}